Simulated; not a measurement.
{"formula": "Ag2HgSnSe4", "space_group": "Pmn2_1", "property": "point defect", "of": {"defect": "Sn on Hg's site"}, "method": {"name": "r²SCAN+rVV10 supercell at one k-point, searched from several starting structures in PBEsol, corrected for its size, and set against HSE06's band edges, with the energies of the states that are stable or nearly so from a larger supercell of 96 atoms", "program": "VASP 6.6.1, with our DFT code for the band edges and the permittivity, and pydefect 0.10.1 for the correction", "known_error": "This sort of defect wasn't checked systematically, but donors' levels deeper than 0.1 eV were 0.4 eV from measured ones on average, and anion vacancies' 0.6 eV; formation energies were 0.5 eV off for Schottky and Frenkel pairs, nearly all in halides, and a like calculation of neutral oxygen vacancies was 0.8 eV off; those tests had no larger supercell and no host whose gap r²SCAN closes."}, "notes": ["Charges from +2 to 0 were calculated, in a supercell of 48 atoms whose images lie 10.3 Å apart. There, at one mean-value k-point, away from Γ, VASP relaxed 13 defect structures with PBEsol, and then, with r²SCAN+rVV10, the best at each charge that the defect held. A relaxation stops, often at its first step in the second functional, once it is predicted to gain under 4 meV more in the first or 8 meV in the second, and that gain is counted. One that runs out of steps may have up to 50 meV left. The size correction (after Kumagai and Oba) uses a static permittivity taken as 12.4 to 16.6 by axis. In our DFT code's perturbation theory with r²SCAN a polar vibration is too near zero in frequency to fix the permittivity, and that vibration is taken as real and very soft. That functional gives this crystal next to no gap, so the permittivity is a rough one, from a coarse k-mesh that avoids the points of high symmetry.", "Only the nearest neighbours are listed, so longer bonds may be left out.", "The remaining notes are on the crystal's structure and ground state.", "r²SCAN+rVV10 puts Cu's and Ag's filled d levels too high, so such a compound's gap is typically 0.6 to 1.1 eV too narrow, and can close."], "caution": "Some of these results are doubtful; see the notes after them.", "structure": {"cell": {"a": 8.386, "b": 7.45, "c": 7.073}, "sites": [["Ag", "4b", 0.2438, 0.1794, 0], ["Hg", "2a", 0, 0.3518, 0.4695], ["Sn", "2a", 0, 0.6678, 0.9791], ["Se", "2a", 0, 0.3489, 0.8529], ["Se", "2a", 0, 0.6828, 0.3408], ["Se", "4b", 0.2554, 0.1562, 0.3665]], "relaxed_in": "r²SCAN+rVV10", "starting_structure": "a measured one from the Crystallography Open Database"}, "values": {"host_band_gap_eV": 0.43, "stable_charges": [2, 1, 0], "further_charges_may_be_stable": true, "transition_levels": [{"charges": "+2/+1", "above_valence_band_eV": 0.33, "below_conduction_band_eV": 0.1}, {"charges": "+1/0", "above_valence_band_eV": null, "below_conduction_band_eV": null}], "formation_energy_with_fermi_level_at_valence_band_top_eV": {"+2": 0.11, "+1": 0.44, "0": null}, "formation_energy_with_fermi_level_in_mid_gap_eV": 0.55, "growth_for_these_energies": {"favours_the_defect": "most", "chemical_potentials_from_elements_at_0_K_eV": {"Sn": -0.95, "Hg": -0.32}, "in_equilibrium_with": ["the phases into which the crystal would decompose, in its place", "solid HgSe from the Materials Project", "solid SnSe₂ from the Materials Project", "solid Ag₈SnSe₆ from the Materials Project", "solid AgSnSe₂ from the Materials Project"]}, "opposite_growth": {"chemical_potentials_from_elements_at_0_K_eV": {"Sn": -1.24, "Hg": -0.46}, "in_equilibrium_with": ["the phases into which the crystal would decompose, in its place", "solid HgSe from the Materials Project", "solid SnSe₂ from the Materials Project", "solid Ag₈SnSe₆ from the Materials Project", "solid AgSe₂ (structure by analogy)"], "adds_to_formation_energy_eV": 0.14}, "unpaired_electrons": {"+2": 0, "+1": 1}}, "ground_state": {"method": "r²SCAN+rVV10", "program": "our DFT code", "energy_above_hull_meV_per_atom": 14, "magnetic_order": "none"}, "notes_on_the_results": {"notes": ["Aligned by the mean electrostatic potential, HSE06's valence-band top lies 0.30 eV below r²SCAN+rVV10's, and its conduction-band bottom 0.09 eV above r²SCAN+rVV10's, whose gap is 0.04 eV with the supercell's settings. Since its bands meet or nearly do, r²SCAN+rVV10's edges needn't be the same states as HSE06's, so whatever rests on them is rough. Spin–orbit coupling is left out, and may narrow that gap by up to a few tenths of an eV. Unless it is said below, a deep level stays put while those edges move, so its depth changes by that edge's shift.", "With r²SCAN+rVV10, VASP also relaxed the states that are stable or nearly so in a larger supercell, of 96 atoms whose images lie 13.3 Å apart, and corrected them likewise. That changed their energies by −0.02 eV at +2, −0.04 eV at +1 and −0.01 eV at 0. The results include those changes, while the structures and any other state's energy are the first cell's. Counting from the valence-band top, the first cell alone gave (+2/+1) at 0.35 eV; (+1/0) at 0.41 eV.", "The level (+1/0) isn't given: a further electron may well be held like the one before it, but this method can't show how deeply. It isn't known whether the defect can turn negative.", "At a charge of +2, it has 4 Se at 2.57 to 2.61 Å, where Hg had 4 Se at 2.63 to 2.71 Å. At a charge of +1, with one unpaired electron and 78% of the atoms' spin on one Sn and four Se, it has 4 Se at 2.70 to 2.79 Å, where Hg had 4 Se at 2.63 to 2.71 Å.", "At a charge of 0 it or the atoms near it can rearrange, but the best such structure that was found misses being stable by 0.01 eV where it comes nearest: it has 4 Se at 2.83 to 3.06 Å and 1 Ag at 3.43 Å, where Hg had 4 Se at 2.63 to 2.71 Å, and lies 0.4 Å off the site.", "These energies put the crystal 14 meV per atom above its competing phases of other formulas, which is within the functional's error, so it is taken as level with them, which narrows the chemical potentials' range or fixes them.", "Not every starting structure settled in the search for a distortion that traps an electron at a charge of +2, so a lower state at a charge of +1 may have been missed.", "These further numbers aren't settled. By r²SCAN+rVV10's own states, at +2, +1 and 0, (+1/0) lies 0.01 eV inside the conduction band.", "These numbers aren't settled, and are only for information. With the Fermi level at the valence-band top, the formation energy came out at 0.87 eV or less at a charge of 0. A bound isn't a run's energy, but that of the next charge with a weakly bound carrier added."]}, "run_times": {"this_property": ["Our DFT code, r²SCAN single point, 2 runs (16 atoms): 23 s (24 k-points) and 72 s (200 k-points) on 4 vCPUs (Intel Xeon).", "Our DFT code, r²SCAN single point with band energies (16 atoms, 120 k-points, bands at 127 k-points): 4 s on one H100 GPU.", "Our DFT code, r²SCAN single point with band energies, 2 runs (16 atoms, 120 k-points): 14 s (bands at 20 k-points) and 31 s (bands at 18 k-points) on 16 vCPUs.", "Our DFT code, r²SCAN single point with band energies (16 atoms, 54 k-points, bands at 4 k-points): 40 s on 4 vCPUs (Intel Xeon).", "Our DFT code, HSE06 single point with band energies, 2 runs (16 atoms, 36 k-points): 3.4 min (bands at 4 k-points) and 12 min (bands at 3 k-points) on 16 vCPUs (AMD EPYC).", "Our DFT code, HSE06 single point (16 atoms, 36 k-points): 9.7 min on 16 vCPUs (Intel Xeon).", "Our DFT code, r²SCAN DFPT permittivity and Born charges with their ground state (16 atoms, 3×3×3 k-mesh): 6.3 min on 16 vCPUs (AMD EPYC).", "Our DFT code, r²SCAN DFPT Γ-point phonons with their ground state (16 atoms, 3×3×3 k-mesh): 76 min on 16 vCPUs (AMD EPYC).", "pydefect, finite-size charge corrections, 10 runs: 2 to 3 s each on 4 vCPUs, summing to 24 s.", "Its runs, timed or not, include those on the perfect crystal, and any on an element, but not those behind its hull of competing phases."]}}